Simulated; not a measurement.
{"formula": "ZnSe", "space_group": "P6_3mc", "property": "barrier to an ion's migration", "of": {"ion": "Zn", "charge": 2, "mechanism": "interstitial", "path": "the easiest that leads in all three directions"}, "method": {"name": "r²SCAN in a supercell, on paths from nudged elastic bands in the learned potential PET-MAD", "program": "The DFT code, with UPET 0.3.1 and ASE 3.30 for the paths", "known_error": "For insulators' own interstitials we have compared only four barriers with measurements, and plain r²SCAN was 0.2 to 0.4 eV too low for F in three fluorites, and 0.06 for Ag in AgBr."}, "notes": ["The barrier is the least energy, above the lowest form of one isolated interstitial, at which the hops that were found join into one network in three directions. The energy to make the interstitial, its binding to other defects, and zero-point motion are left out.", "The supercell has 48 atoms and repeats every 10.4 Å, with the crystal's lattice held. The interstitial is made by adding Zn²⁺, against a uniform background charge, so no polaron goes with it.", "The potential's own figures and the hops' lengths come from structures that the learned potential PET-MAD relaxed and DFT didn't. The potential was trained on r²SCAN, and has no notion of charge.", "The limiting hop is that of DFT's path, and needn't be the one that sets the potential's own barrier.", "Within one search, any second potential only recalculates the energies, with no atom moved, and its figures aren't given here.", "The search follows a limited number of forms and hops, and can miss a lower path.", "Fixed settings of the search for hops, unless a run says otherwise: BFGS relaxes the defect's forms to 0.015 eV/Å or for 150 steps, whichever comes first. Each hop is first relaxed halfway along, in up to 5 of the roomiest ways past the atoms in between. Only hops that may bear on a barrier, and a few more, get a band, by one of those ways. Another way gets one only if its middle lies below that band's top, so a lower way can be missed. A band starts with 5 to 9 images between its ends, and has springs of 1 eV/Å² and the improved tangent. FIRE moves it to 0.3 eV/Å or for 25 steps, and then, with its top image climbing and looser limits for the others, to 0.04 eV/Å or for 80 steps. A band that passes a resting place is split there. A top image that hasn't settled is then moved on its own, by BFGS. A hop is given up if its ends relax to other places, if over 0.12 eV/Å is left on its top image, or if an atom jumps over 2.2 Å between images. In a larger cell BFGS relaxes each form and saddle to 0.01 eV/Å or for 110 steps, with a saddle kept from moving along its band. Any band still running 120 minutes into the search is stopped, and so is any relaxation at 180 minutes.", "Fixed settings of DFT's correction of a hop: it takes up to 10 quasi-Newton steps, which start from the potential's force constants and move no atom over 0.2 Å. They end once the next is predicted to change the energy by under 0.02 eV, or 0.06 after the last that is allowed, and that change is added. A saddle whose first forces reach 0.15 eV/Å (rms) is also tested by a step off it, if any step is left.", "The remaining notes are on the crystal's structure and ground state.", "The gap in r²SCAN is typically 20 to 30% too narrow, by our tests."], "caution": "Some of these results are doubtful; see the notes after them.", "values": {"barrier_in_all_three_directions_eV": 0.17, "hops_calculated_in_DFT": [{"between": "form A and form B", "length_Å": 2.31, "saddle_above_the_lowest_form_eV": 0.12}, {"between": "form A and form A", "length_Å": 3.28, "direction": "along c", "saddle_above_the_lowest_form_eV": 0.17}, {"between": "form A and form B", "atoms_move_by_Å": [2.59, 1.92], "saddle_above_the_lowest_form_eV": 0.28}, {"between": "form A and form A", "atoms_move_by_Å": [3.13, 2.59], "saddle_above_the_lowest_form_eV": 0.28}], "energy_above_the_lowest_form_eV": {"form A": 0.0, "form B": 0.04}, "neighbours_of_the_moving_ion": {"at_the_limiting_saddle": "3 Se at 2.53 Å and 3 Zn at 2.60 Å", "nearest_other_atom_there": "Se at 3.18 Å", "nearest_Se_there_had_they_not_moved": "2.53 Å"}, "by_the_learned_potential_alone": {"barrier_in_all_three_directions_without_size_correction_eV": null, "energies_along_the_limiting_hop_without_size_correction_eV": [0.0, 0.16, 0.34, 0.3, 0.24, 0.13, 0.0], "limiting_hop_bows_by_Å": 0.0}}, "structure": {"cell": {"a": 4, "c": 6.57}, "sites": [["Zn", "2b", "1/3", "2/3", 0], ["Se", "2b", "1/3", "2/3", 0.374]], "relaxed_in": "r²SCAN", "starting_structure": "a measured one from the Crystallography Open Database"}, "ground_state": {"method": "r²SCAN", "program": "dft", "energy_above_hull_meV_per_atom": 0, "magnetic_order": "none"}, "notes_on_the_results": {"notes": ["As the potential relaxes it in this supercell, without DFT, the interstitial can rest in several forms. Form A is at (0.00, 0.00, 0.18), with 6 Se at 2.66 to 3.08 Å and 3 Zn at 2.69 Å. Form B, which is 0.22 eV higher, is at (0.67, 0.33, 0.21), with 4 Se at 2.35 to 2.52 Å and 1 Zn at 2.39 Å.", "The barrier isn't corrected for the strain between the defect and its periodic copies, which is often worth 0.1 eV. The potential's correction, from a cell of 192 atoms (17.3 Å), wasn't applied, since the potential misses r²SCAN's energy for a form or saddle here by over 0.2 eV.", "On the potential's interstitial and saddle, r²SCAN found forces of 0.22 eV/Å (rms). Relaxing them in r²SCAN moved atoms by up to 0.20 Å. That took 2 steps for the interstitial and 1 step for the saddle.", "Of 13 candidate hops, the potential has a finished band for 9. Those with no finished band include one from form B to form B, in which 2 atoms move, by 2.68 and 2.68 Å, whose roughly relaxed middle lies at 0.61 eV.", "The easiest path, which crosses the crystal in the ab plane, takes 0.12 eV, by a calculation that rests partly on structures which only the potential relaxed.", "The potential's own barrier has no value, since the interstitial's forms shift against each other by 0.22 eV between supercells of 48 and 192 atoms. Taken as they stand, its energies give 0.36 eV in this supercell."]}, "run_times": {"this_property": ["The learned potential PET-MAD, relaxations and nudged elastic bands for an interstitial's hops, then single points of the smaller cell in PET-OMat (49 atoms, at least 9 paths, minima and saddles relaxed again with 193 atoms): 9.5 min on 16 vCPUs (AMD EPYC).", "The learned potential PET-MAD, finite-difference Hessian to precondition DFT's steps, 6 runs (49 atoms): 25 to 31 s each on 4 vCPUs (Intel Xeon), summing to 2.8 min.", "r²SCAN single point, 18 runs (49 atoms, 1 k-point, charged cell): 19 to 30 s each on 4 vCPUs (AMD EPYC), summing to 7.5 min.", "Together these used 3.2 vCPU-hours."]}}